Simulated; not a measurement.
{"formula": "Ti5NiSb3", "space_group": "P6_3/mcm", "property": "magnetic ground state among collinear orders", "method": {"name": "r²SCAN", "program": "dft", "known_error": "On metals of V to Ni other than oxides and halides in our tests, it told rightly whether a magnet has a net moment or is an antiferromagnet in 82 of 96, made strong magnets' net moments 14% too large on average, and gave moments to 13 of 22 that have no magnetic order. Its competing phases and elements may have used one too. Put on one zero, their energies agreed within 0.13 meV per atom in nine of ten, but about one magnetic run in fifty ended in another state."}, "notes": ["The moments are spins alone, and a site's is that within a sphere whose radius is about 0.4 of its atom's shortest bond.", "The values with spin–orbit coupling rest on a further run, with no atom moved and the spins started along c. All the others leave it out."], "caution": "Some of these results are doubtful; see the notes after them.", "values": {"magnetic_order": "antiferromagnetic", "kind_of_order_is_decided_in_this_method": false, "net_moment_μB_per_formula_unit": 0.0, "site_moments_μB": {"Ni": [0.19, -0.19]}, "with_spin_orbit": {"sizes_of_spin_moments_μB": {"Ni": 0.19}}, "without_it_on_the_same_k_points": {"sizes_of_spin_moments_μB": {"Ni": 0.19}}, "list_of_orders": [{"order": "the ground state's order (spins opposed in 2/3 of the Ni–Ni pairs at 8.15 Å)", "energy_meV_per_magnetic_atom": -0.3}, {"order": "parallel spins", "energy_meV_per_magnetic_atom": 0}, {"order": "no moments", "energy_meV_per_magnetic_atom": 3.7}]}, "structure": {"cell": {"a": 8.149, "c": 5.427}, "sites": [["Ti", "4d", "1/3", "2/3", 0], ["Ti", "6g", 0.259, 0, 0.25], ["Ni", "2b", 0, 0, 0], ["Sb", "6g", 0.6139, 0, 0.25]], "relaxed_in": "r²SCAN", "starting_structure": "a calculated one from the Materials Cloud three-dimensional crystals database, as copied in the data set Massive Atomic Diversity"}, "ground_state": {"method": "r²SCAN", "program": "dft", "energy_above_hull_meV_per_atom": 4}, "notes_on_the_results": {"notes": ["By their coarse meshes of k-points, the list's energies can be several meV off.", "The magnetic order is undecided, since the lowest states are too close to rank with confidence. The values are for one of them. Spins are parallel out to 5.43 Å, and opposed in half of the Ni–Ni pairs at 8.15 Å and in 2/3 at 8.59 Å. The spins form alternating (100) layers, 7.1 Å apart. DFT often gives a metal weak moments that the real one lacks, so this one's may not be real.", "This is the lowest state found from seven collinear starts. The list's distances and energies, per Ni, are from rougher runs with fewer k-points, on the structure relaxed from parallel spins. With the full k-points, and relaxed only where that promised a gain, this state lies 0.3 meV per Ni below parallel spins. Relaxing this order promised next to no gain, so its structure is the one to which the parallel start relaxed."]}}